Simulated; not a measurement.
{"formula": "Ti2Rh3Ga", "space_group": "P-3m1", "property": "orbital make-up of the electronic states", "method": {"name": "r²SCAN, with Löwdin's projections of the states", "program": "our DFT code", "known_error": "In our tests on 61 crystals, our DFT code and VASP agreed within 0.05 eV on a centre and 1 point on a share nine times in ten, but another choice of orbitals often changes a share by 10 to 60% of itself, and typically moves a centre by 0.1 eV, or by 0.3 for an early metal's d and 0.7 for a metal's p."}, "notes": ["Our DFT code projects the states on free atoms' orbitals, made orthogonal by Löwdin's method, and our own script averages over energy, so counts and shares are approximate.", "A shell's centre is the mean energy of the middle 80% of its filled states, over all its element's atoms, and its marks are the means around their 10% and 90% points. Its count includes its share of the bonds, so a formally empty shell has one too.", "Energies are from the Fermi level, and states are counted down to −12 eV, or −17 for Ti 3d, Ga 4s and Ga 4p. A shell may have gaps between its marks, so its centre is a mean and needn't be a level. Weight in a distant band can pull a mark far out, and the centre too.", "Densities of states are of both spins, and are converged to about 5%, except beside narrow peaks and in dips. Those at the Fermi level are averaged over about 0.1 eV, so beside a steep edge they take in its tail.", "The rest of the states lies in shells that aren't named, such as most elements' outer s, or in no orbital, as between the atoms. Most metals' empty p shells aren't projected on, so their neighbours' counts and shares take in part of that weight."], "structure": {"cell": {"a": 4.299, "c": 10.716}, "sites": [["Ti", "1a", 0, 0, 0], ["Ti", "1b", 0, 0, 0.5], ["Ti", "2d", "1/3", "2/3", 0.1699], ["Rh", "2c", 0, 0, 0.2535], ["Rh", "2d", "1/3", "2/3", 0.4186], ["Rh", "2d", "1/3", "2/3", 0.9042], ["Ga", "2d", "1/3", "2/3", 0.6628]], "relaxed_in": "r²SCAN", "starting_structure": "a calculated one from the Alexandria database"}, "values": {"filled_shells": {"Ti 3d": {"electrons_per_atom": 2.7, "centre_eV": -2.91, "lower_mark_eV": -5.1, "upper_mark_eV": -0.3}, "Rh 4d": {"electrons_per_atom": 8.3, "centre_eV": -3.52, "lower_mark_eV": -5.2, "upper_mark_eV": -1.9}, "Ga 4s": {"electrons_per_atom": 1.2, "centre_eV": -7.94, "lower_mark_eV": -9.3, "upper_mark_eV": -2.6}, "Ga 4p": {"electrons_per_atom": 2.4, "centre_eV": -4.2, "lower_mark_eV": -6.1, "upper_mark_eV": -1.2}}, "states_at_the_fermi_level_per_eV_per_atom": 0.87, "mean_states_per_eV_per_atom_in_ranges_from_the_fermi_level": {"−1.5 to 0 eV": 0.41, "−0.3 to 0 eV": 0.76, "0 to 0.3 eV": 0.97, "0 to 1.5 eV": 1.27}, "shares_at_the_fermi_level_percent": {"Ti 3d": 44, "Rh 4d": 43, "Ga 4p": 5, "Ga 4s": 1, "the rest": 7}, "states_at_the_fermi_level_per_eV_per_atom_of_its_element": {"Ti 3d": 1.15, "Rh 4d": 0.75, "Ga 4s": 0.027, "Ga 4p": 0.28}}, "ground_state": {"method": "r²SCAN", "program": "our DFT code", "energy_above_hull_meV_per_atom": 48, "magnetic_order": "none"}, "notes_on_the_results": {"notes": ["Within 1.5 eV of the Fermi level the density of states, per eV and atom and averaged over about 0.1 eV, is highest (1.59) at +0.85 eV. Within 1.5 eV of the Fermi level it is lowest (0.067) at −0.70 eV."]}, "run_times": {"this_property": ["Our DFT code, r²SCAN single point with density of states (12 atoms, 400 k-points, 1,944-point k-mesh for the density of states): 24 s on 16 vCPUs (AMD EPYC)."]}}